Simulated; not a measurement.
{"formula": "Na3V(CO3)(PO4)", "space_group": "P2_1/m", "property": "relaxed structure and formation energy", "method": {"name": "r²SCAN+U (U = 1 eV on V)", "program": "dft", "known_error": "On oxides and halides with a U in our tests, it missed measured formation enthalpies by 0.03 eV per atom and volumes by 1% on average. Its competing phases and elements may have used any of our builds. Put on one zero, their energies agreed within 0.13 meV per atom in nine of ten, but about one magnetic run in fifty ended in another state."}, "notes": ["A learned potential took the relaxation's first steps, and DFT finished it. No distortion of lower symmetry was looked for, except any that an order of spins or orbitals brings, so the crystal may be unstable against one.", "The hull is built from a list of measured and predicted phases of these elements, in the same method. Most of those were relaxed by a learned potential and then loosely by DFT, which in a few left the potential's cell as it was.", "The energies of the metals with a U, and of O₂, F₂ and Cl₂, each have a shift that is fitted to measured formation enthalpies.", "A label such as Na1 counts that element's sites, in the structure's order.", "The formation energy is relative to bcc Na, V's fitted energy, graphite, black P (measured enthalpies usually start from red P or else from white P, which lies higher) and O₂'s fitted energy.", "The relaxed crystal is itself among the listed phases, one from the Materials Project.", "Its gap is called direct or indirect in the zone of the magnetic cell, which is twice as large as the crystal's primitive cell and folds its bands.", "In our tests on oxides, the gap in r²SCAN with a U missed measured ones by 0.5 eV on average, and was about as often too wide as too narrow.", "r²SCAN+U can choose the wrong magnetic order, or give one to a crystal that really has none."], "caution": "Some of these results are doubtful; see the notes after them.", "values": {"formation_energy_eV_per_atom": -2.26, "energy_above_hull_meV_per_atom": 32, "band_gap_eV": 2.29, "gap_is_direct": false, "least_direct_gap_eV": 2.3, "density_g_per_cm3": 2.97, "volume_Å3_per_atom": 11.8, "magnetic_order": "antiferromagnetic", "kind_of_order_is_decided_in_this_method": true, "net_moment_μB_per_formula_unit": 0.0, "dimensions_of_bonding": 3, "is_polar": false, "nearest_neighbours_Å": {"C–O": 1.28, "P–O": 1.53, "V–O": 2.11, "Na–O": 2.3}, "neighbours": {"Na1": "6 O at 2.30 to 2.73 Å", "Na2": "7 O at 2.32 to 2.82 Å", "V": "6 O at 2.11 to 2.24 Å [VO₆ octahedron, angles 60 to 116°]", "C": "3 O (1 at 1.28, 1 at 1.29 and 1 at 1.30 Å)", "P": "4 O (1 at 1.53 and 3 at 1.55 Å)", "O1 and O3": "1 P at 1.53 to 1.55 Å, 1 V at 2.11 to 2.14 Å and 2 Na at 2.32 to 2.37 Å", "O2": "1 C at 1.30 Å, 1 V at 2.24 Å and 3 Na (2 at 2.44 and 1 at 2.54 Å)", "O4": "1 C at 1.28 Å and 4 Na (2 at 2.33, 1 at 2.41 and 1 at 2.73 Å)", "O5": "1 C at 1.29 Å, 1 V at 2.16 Å and 3 Na (1 at 2.30 and 2 at 2.71 Å)", "O6": "1 P at 1.55 Å, 1 V at 2.14 Å (P–O–V 136°) and 3 Na (1 at 2.41, 1 at 2.45 and 1 at 2.82 Å)"}, "shortest_distances_of_other_pairs_Å": {"Na–C": 2.84, "Na–P": 2.93, "Na–V": 3.06, "Na–Na": 3.26}, "lowest_mixture_of_other_formulas": [{"formula": "Na3V(PO4)2", "space_group": "C2/c", "share_of_atoms": 0.538, "formation_energy_eV_per_atom": -2.551, "structure_is_from": "OQMD"}, {"formula": "Na2CO3", "space_group": "C2/m", "share_of_atoms": 0.277, "formation_energy_eV_per_atom": -1.949, "structure_is_from": "the Materials Project"}, {"formula": "Na3V5O12", "space_group": "Ia-3d", "share_of_atoms": 0.154, "formation_energy_eV_per_atom": -2.457, "structure_is_from": "Alexandria"}, {"formula": "C", "share_of_atoms": 0.031}], "energy_above_that_mixture_meV_per_atom": 32}, "structure": {"cell": {"a": 5.146, "b": 6.713, "c": 8.885, "beta": 91.04}, "sites": [["Na", "2e", 0.2288, 0.25, 0.0827], ["Na", "4f", 0.2529, 0.5069, 0.7297], ["V", "2e", 0.7778, 0.25, 0.655], ["C", "2e", 0.7187, 0.25, 0.9415], ["P", "2e", 0.2896, 0.25, 0.4116], ["O", "2e", 0.1548, 0.25, 0.5642], ["O", "2e", 0.5158, 0.25, 0.853], ["O", "2e", 0.5872, 0.25, 0.4393], ["O", "2e", 0.6976, 0.25, 0.0844], ["O", "2e", 0.9442, 0.25, 0.8795], ["O", "4f", 0.2126, 0.0666, 0.3154]], "relaxed_in": "r²SCAN+U (U = 1 eV on V)", "before_relaxation": {"source": "a calculated one from the Materials Project", "space_group": "P2_1/m", "cell": {"a": 5.293, "b": 6.83, "c": 8.98, "beta": 92.01}, "sites": [["Na", "2e", 0.2235, 0.25, 0.0839], ["Na", "4f", 0.2585, 0.5108, 0.7257], ["V", "2e", 0.7789, 0.25, 0.6565], ["C", "2e", 0.7066, 0.25, 0.9429], ["P", "2e", 0.2822, 0.25, 0.4133], ["O", "2e", 0.1512, 0.25, 0.5653], ["O", "2e", 0.5123, 0.25, 0.848], ["O", "2e", 0.575, 0.25, 0.4425], ["O", "2e", 0.6765, 0.25, 0.0845], ["O", "2e", 0.9319, 0.25, 0.8879], ["O", "4f", 0.2052, 0.0679, 0.3171]]}}, "notes_on_the_results": {"notes": ["Through its 6 O, Na1 shares edges with 6 Na, 2 C and 1 P, and corners with 2 Na (Na–O–Na 179°) and 4 V. Through its 7 O, Na2 shares faces with 1 Na and 1 V, edges with 4 Na, 1 V and 1 P, and corners with 2 Na, 1 V, 3 C and 2 P. Through its 6 O, V shares faces with 2 Na, edges with 2 Na and 1 C, and corners with 6 Na and 4 P. Through its 3 O, C shares edges with 2 Na and 1 V, and corners with 6 Na. Through its 4 O, P shares edges with 3 Na, and corners with 4 Na and 4 V.", "Learned potentials relaxed some other structures of this formula and put them higher, and DFT didn't calculate them, so one may still be lower. The nearest is in space group P2_1, and is estimated to lie about 30 meV per atom higher.", "Occupations of the d shells' natural orbitals, out of 1 for each spin, with U = 1 eV on V: V, majority 0.99 × 2, 0.98, 0.14, 0.13 and minority 0.12, 0.11, 0.03 × 3."]}, "run_times": {"relaxation_and_ground_state": ["The learned potential PET-OMat, first guess at the structure, which DFT may not use (26 atoms): 11 s on 4 vCPUs (AMD EPYC).", "r²SCAN+U single point, 15 runs (spin-polarised): from 10 s (26 atoms, 36 k-points) to 2.0 min (52 atoms, 72 k-points) on 16 vCPUs (Intel Xeon), summing to 5.8 min.", "r²SCAN+U single point, 2 runs (26 atoms, light settings): 11 s (36 k-points) and 22 s (32 k-points, spin-polarised) on 4 vCPUs.", "r²SCAN+U relaxation (26 atoms, 36 k-points, spin-polarised, 6 steps): 15 s on 16 vCPUs (Intel Xeon).", "r²SCAN+U single point with band energies, 2 runs (52 atoms, 72 k-points, spin-polarised): 2.0 min (bands at 37 k-points) and 3.8 min (bands at 89 k-points) on 16 vCPUs (Intel Xeon).", "Together these used 3.2 vCPU-hours."]}}